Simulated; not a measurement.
{"formula": "Mg8Rh4B", "space_group": "Fd-3m", "property": "phonon-limited electrical resistivity", "method": {"name": "Harmonic phonons and their coupling to the electrons by linear response in r²SCAN, without spin–orbit coupling, and then the Boltzmann equation, whose result our own script scales to the converged plasma energy", "program": "dft", "known_error": "In our tests it gave 0.35 to 1.6 times the measured resistivities of 37 compounds, and typically 0.85 times."}, "notes": ["The mesh of phonons stands for a supercell 12 Å wide. The electrons' smearing of 0.4 eV, with which the phonons were calculated, can hide a weak charge-density wave. For the sums over the Fermi surface, the phonons and their coupling were interpolated onto a much denser mesh.", "The wire is a square one along an edge of the cubic cell, whose walls scatter every electron diffusely. Wires in other directions may differ: in our two tests on cubic metals, they gave up to 7% more in NiAl, and about twice as much in ReO₃.", "In our tests on 20 superconductors, λ in r²SCAN was typically 1.5 times the value inferred from experiment."], "structure": {"origin_choice": 2, "cell": {"a": 12.148}, "sites": [["Mg", "16c", 0, 0, 0], ["Mg", "48f", 0.4241, 0.125, 0.125], ["Rh", "32e", 0.2205, 0.2205, 0.2205], ["B", "8a", 0.125, 0.125, 0.125]], "relaxed_in": "r²SCAN", "starting_structure": "a calculated one from the Materials Project"}, "values": {"resistivity_300K_microohm_cm": 31, "resistivity_rise_300K_percent_per_K": 0.37, "resistivity_77K_microohm_cm": 5.3, "resistivity_of_8nm_wire_along_best_of_three_axes_300K_microohm_cm": 54, "current_weighted_mean_free_path_300K_nm": 6.6, "drude_lifetime_300K_fs": 11, "electronic_thermal_conductivity_by_wiedemann_franz_300K_W_per_m_K": 23, "plasma_energy_eV": 3.8, "root_mean_square_fermi_speed_1e6_m_per_s": 0.48, "states_of_both_spins_at_fermi_level_per_eV_per_atom": 0.41, "electron_phonon_coupling_lambda": 0.4, "transport_electron_phonon_coupling": 0.4, "phonon_energy_below_which_half_of_the_transport_coupling_lies_meV": 12, "phonon_energy_below_which_half_of_the_resistivity_at_77K_lies_meV": 12}, "ground_state": {"method": "r²SCAN", "program": "dft", "energy_above_hull_meV_per_atom": 0, "magnetic_order": "none"}, "notes_on_the_results": {"notes": ["In μΩ cm, the resistivity is 1207 times the transport coupling, λ_tr, over the square of the plasma energy in eV, times 0.95 for how fully 300 K excites the phonons, and times 1.00 for the rest: the current favours the states that scatter least, and the bands change within kT of the Fermi level. The rise with temperature and the value at 77 K are by Ziman's formula, which at 77 K lay 10 to 80% above the full Boltzmann equation in our tests.", "The mean free path isn't scaled to the converged plasma energy, and its convergence with the mesh for the Fermi surface wasn't checked. With an eighth of the points on the mesh for the Fermi surface, the resistivity comes out 2% lower, and the wire's differs by 1%. The density of states on the mesh for the Fermi surface is 3% above the converged one, so λ is probably about as much too high. The figure that is given for the states at the Fermi level is the converged one, and not the mesh's. The phonons' own mesh wasn't refined. At q = (0.5, 0.5, 0.5) in the reciprocal axes of the cell that is given, where a distortion would double the primitive cell, the phonons are merely interpolated, so an instability there could be missed."]}, "run_times": {"this_property": ["r²SCAN single point (26 atoms, 3×3×3 k-mesh): 18 s on 4 vCPUs (Intel Xeon).", "r²SCAN single point (26 atoms, 6×6×6 k-mesh): 15 s on 16 vCPUs (Intel Xeon).", "r²SCAN relaxation (26 atoms, 5×5×5 k-mesh, 2 steps): 6 s on 16 vCPUs (AMD EPYC).", "r²SCAN DFPT electron–phonon coupling with its ground state, Boltzmann resistivity and Eliashberg equations (26 atoms, 108 k-points, 4-point q-mesh, 2,048-point fine k- and q-mesh): 2.0 h on 60 vCPUs (Intel Xeon).", "Together these used 122 vCPU-hours."]}}